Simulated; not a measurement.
{"material": "amorphous SiO₂/largely crystalline HfO₂ with an oxide layer of 50% Mo and 50% Yb", "family": "dipole layers between amorphous silica and largely crystalline hafnia", "design": {"dopant": "Yb", "codopant": "Mo", "share": 50}, "added_cations_1e14_per_cm2": {"Mo": 3.63, "Yb": 3.63}, "method": "Learned potentials made this structure. NEP89 quenched the two films, and PET-MAD relaxed them, and then, with every mass set to 25 u, melted the middle of the stack at 5000 K, held it at 3200 K for 4.5 ps, cooled it to 1400 K in 9 ps and then to 100 K, and relaxed it. r²SCAN in VASP at 420 eV (PAW, Γ point, dipole correction) then relaxed it for up to 12 steps, towards 0.12 eV/Å. Atoms tagged 0 stayed where the potentials put them, and those tagged 2 moved as one body. A threshold shift is the vacuum step of a blank, which is the same stack with a layer of HfO₂, less this stack's. The learned potential is poor for open 4f shells, so it melted Lu in place of Yb, and only the DFT relaxation tells the two apart. There Yb is trivalent, with its 4f electrons held in the core, so their levels are left out of the gap. Our DFT code has no PAW file of Eu, Gd or Yb with 4f in the core, so VASP calculated these cells. The undoped ones are our DFT code's.", "check_against_measurements": "This method missed its check: for six elements, differences between mean shifts were 0.32 V off, where 0.25 was allowed and predicting no change gives 0.44. That supports a large change's direction, and not its size. The other quantities are unchecked. No measured shift was compared for Mo. No measured shift was compared for Yb.", "limits": "There is no silicon channel, gate metal or fixed charge, and the layer was put at the interface by hand. The potentials have no explicit long-range electrostatics. PET-MAD's energies favour large dipoles more than r²SCAN's do, so it probably exaggerates differences between layers. The slab's free faces can set its gap. The melt's height is fixed by an assumed volume for each oxide, which the added thickness mostly repeats.", "note": "This is one small glass. Its step scatters from glass to glass by 0.6 to 1.2 V, depending on the layer, so only the mean of many is a prediction. A state's shares are of its weight inside VASP's PAW spheres, and another division would give other shares.", "zero_of_the_shifts": "The blank only adds HfO₂ to HfO₂, which should shift nothing, yet its vacuum step lies 0.26 ± 0.05 V from that of the stack with no layer, for an unknown cause. So the zero of these shifts is unsure by about that much, and those from the blank were mostly more negative than the measured ones. This layer's mean shift is negative from the blank and positive from the stack with no layer, so the calculation doesn't show which way it moves a threshold.", "threshold_shift_of_all_cells_V": {"mean": -0.118, "standard_error": 0.078, "cells": 128, "mean_from_the_stack_with_no_layer": 0.147}, "r2SCAN": {"vacuum_step_hafnia_less_silica_eV": -0.769, "slab_gap_eV": 2.267, "highest_filled_state_shares": {"O": 0.89, "Si": 0.0, "Hf": 0.05, "Yb": 0.05, "Mo": 0.01}, "lowest_empty_state_shares": {"O": 0.25, "Si": 0.0, "Hf": 0.0, "Yb": 0.03, "Mo": 0.72}, "threshold_shift_V": -0.824, "largest_force_left_eV_per_angstrom": 0.319, "dopants": {"Mo": {"effective_coordination_number": 3.84, "oxygen_bond_angstrom": 1.786, "share_of_its_oxygens_on_Si": 0.06, "share_of_its_oxygens_on_Hf": 0.38}, "Yb": {"effective_coordination_number": 5.33, "oxygen_bond_angstrom": 2.199, "share_of_its_oxygens_on_Si": 0.11, "share_of_its_oxygens_on_Hf": 0.78}}, "Si_O_Si_bridges": 47, "oxygens_on_one_Si": 2, "O_O_bonds": 0}, "structure_from_the_learned_potentials": {"cell_angstrom": [10.5, 10.5, 30.0], "elements": "O O O Si O O Si O O Si Si Si O O Si Si O Si O Si O Si Si Si O O Si O Si O O O Si Si O O Si O O Si O O Si O O O O O O O O O O Si O Si Si O O Si O O O O O O O O Si O O O O O O O Hf Hf Hf Hf Hf Hf O Hf O Hf O O O O Hf O Hf O O O Hf O O Hf O O O O O O Hf Hf O O O O Hf Hf O O O O O O O O O O Hf O O O O O Hf Hf Hf Hf O Hf O Hf O O O O O Hf O O O Yb O Yb O O O Mo O O O O Mo O O O Mo O Mo Yb O O Yb O", "tags": "10010000100000111011110111110010001010000100001011110011000110000111010121122221211111121222112222112211111121212121211121222121221122221212122111111111111111111111111111", "positions_angstrom": [[0.865, 1.783, 15.782], [1.394, 6.51, 7.428], [8.62, 4.161, 5.171], [0.48, 6.497, 10.952], [8.257, 10.079, 8.71], [5.277, 7.773, 5.642], [3.845, 8.242, 6.21], [9.301, 0.424, 6.609], [5.015, 8.376, 10.142], [4.896, 7.31, 8.921], [1.675, 0.043, 8.796], [8.517, 4.153, 8.299], [9.757, 8.275, 7.342], [2.667, 0.768, 7.759], [8.427, 9.962, 10.366], [7.04, 2.239, 11.048], [5.691, 2.314, 11.958], [6.628, 7.547, 6.496], [4.288, 5.952, 9.595], [2.625, 0.25, 11.833], [4.043, 2.241, 9.913], [7.285, 7.549, 12.122], [4.367, 3.67, 6.213], [4.46, 8.318, 11.663], [9.92, 9.875, 11.0], [9.824, 5.552, 11.644], [8.382, 4.948, 11.184], [0.787, 7.778, 11.882], [2.022, 5.938, 6.046], [6.277, 7.185, 8.063], [7.806, 8.543, 10.976], [3.202, 4.806, 6.079], [3.911, 0.792, 6.749], [8.727, 9.536, 7.26], [6.548, 2.578, 9.522], [3.847, 7.892, 7.814], [0.175, 9.248, 12.343], [3.892, 2.138, 5.791], [4.679, 3.568, 7.803], [0.535, 7.675, 8.149], [0.061, 2.708, 6.339], [8.05, 3.414, 11.576], [7.195, 4.681, 5.841], [7.486, 8.92, 6.429], [1.434, 8.998, 8.392], [0.747, 5.16, 5.329], [9.896, 9.012, 13.694], [3.81, 9.864, 5.968], [10.468, 7.054, 9.529], [7.677, 0.75, 11.024], [3.11, 1.738, 12.248], [3.886, 4.262, 11.627], [7.202, 4.192, 7.379], [10.064, 4.243, 5.99], [7.239, 6.006, 11.683], [3.411, 5.649, 10.947], [5.148, 2.332, 8.731], [7.341, 6.294, 5.78], [0.371, 0.977, 8.595], [4.18, 2.671, 11.472], [2.261, 0.113, 10.275], [2.702, 7.331, 5.456], [9.688, 4.899, 7.442], [8.979, 2.593, 8.415], [5.714, 4.137, 5.363], [1.813, 5.598, 10.718], [3.655, 6.946, 11.912], [8.305, 5.02, 9.597], [9.943, 1.676, 7.464], [1.378, 10.274, 12.693], [5.21, 1.019, 7.745], [3.825, 9.689, 12.132], [9.934, 0.902, 24.829], [0.96, 0.865, 18.445], [10.399, 2.095, 20.8], [1.184, 3.295, 22.813], [2.937, 4.712, 23.295], [1.184, 2.05, 24.401], [8.19, 7.294, 24.404], [8.215, 5.65, 20.606], [6.436, 4.713, 23.294], [8.346, 2.278, 20.585], [3.172, 9.92, 16.92], [8.308, 9.194, 20.56], [9.321, 7.373, 20.675], [1.152, 0.5, 20.374], [7.775, 7.55, 13.679], [8.196, 8.544, 22.822], [6.441, 4.883, 21.224], [1.186, 5.823, 23.014], [9.937, 9.958, 23.307], [1.188, 8.544, 22.821], [1.163, 3.787, 20.53], [4.779, 5.961, 18.383], [9.94, 8.591, 24.784], [2.936, 8.592, 24.777], [8.185, 2.047, 24.399], [2.934, 3.345, 24.77], [8.777, 0.757, 15.948], [4.738, 8.944, 20.559], [9.935, 3.343, 24.775], [4.685, 0.574, 23.01], [10.019, 9.986, 21.282], [8.251, 6.163, 18.683], [6.474, 9.726, 21.233], [0.922, 6.221, 19.6], [4.59, 2.245, 20.78], [1.966, 2.559, 17.313], [4.687, 5.827, 23.006], [6.202, 7.259, 20.247], [6.433, 3.344, 24.765], [2.948, 4.698, 21.175], [2.934, 9.961, 23.304], [10.072, 7.301, 18.439], [2.94, 6.15, 24.823], [8.238, 3.768, 19.26], [8.188, 0.57, 23.015], [9.857, 4.65, 21.224], [10.386, 8.618, 16.869], [0.982, 3.632, 18.605], [2.935, 0.904, 24.826], [3.458, 7.291, 20.593], [1.183, 0.572, 23.016], [4.683, 3.3, 22.811], [6.435, 9.961, 23.303], [4.791, 3.667, 19.477], [6.437, 6.15, 24.822], [4.909, 8.13, 15.241], [8.191, 3.295, 22.813], [8.188, 5.823, 23.011], [8.378, 4.575, 17.287], [4.692, 5.625, 20.313], [4.684, 2.05, 24.395], [4.689, 7.296, 24.401], [9.936, 6.148, 24.827], [9.937, 4.71, 23.299], [5.018, 2.421, 15.104], [1.187, 7.295, 24.405], [0.829, 8.864, 19.407], [6.438, 8.592, 24.775], [2.743, 9.705, 21.173], [4.687, 8.549, 22.819], [6.433, 0.904, 24.823], [1.496, 7.695, 20.805], [6.414, 10.378, 14.313], [3.004, 3.995, 16.591], [7.615, 2.29, 14.251], [4.926, 4.084, 17.32], [2.48, 2.057, 20.646], [6.444, 7.264, 17.988], [3.874, 1.835, 17.747], [8.441, 8.708, 18.61], [9.367, 3.677, 15.657], [9.748, 2.042, 15.004], [9.711, 6.088, 16.731], [5.81, 8.16, 12.593], [4.53, 0.424, 19.743], [5.049, 8.883, 18.525], [6.527, 1.741, 15.491], [8.457, 0.605, 19.513], [6.482, 1.94, 21.116], [6.96, 2.799, 16.897], [6.405, 8.664, 14.664], [5.948, 0.234, 16.742], [4.466, 0.071, 17.774], [9.65, 10.418, 17.739], [10.049, 1.929, 13.348], [7.478, 8.32, 16.066], [9.479, 7.693, 15.266], [6.722, 5.389, 16.704]]}, "structure_after_r2SCAN": {"cell_angstrom": [10.5, 10.5, 30.0], "elements": "O O O Si O O Si O O Si Si Si O O Si Si O Si O Si O Si Si Si O O Si O Si O O O Si Si O O Si O O Si O O Si O O O O O O O O O O Si O Si Si O O Si O O O O O O O O Si O O O O O O O Hf Hf Hf Hf Hf Hf O Hf O Hf O O O O Hf O Hf O O O Hf O O Hf O O O O O O Hf Hf O O O O Hf Hf O O O O O O O O O O Hf O O O O O Hf Hf Hf Hf O Hf O Hf O O O O O Hf O O O Yb O Yb O O O Mo O O O O Mo O O O Mo O Mo Yb O O Yb O", "tags": "10010000100000111011110111110010001010000100001011110011000110000111010121122221211111121222112222112211111121212121211121222121221122221212122111111111111111111111111111", "positions_angstrom": [[0.741, 2.641, 15.843], [1.394, 6.51, 7.428], [8.62, 4.161, 5.171], [0.46, 6.548, 11.001], [8.257, 10.079, 8.71], [5.277, 7.773, 5.642], [3.845, 8.242, 6.21], [9.301, 0.424, 6.609], [5.033, 8.378, 10.142], [4.896, 7.31, 8.921], [1.675, 0.043, 8.796], [8.517, 4.153, 8.299], [9.757, 8.275, 7.342], [2.667, 0.768, 7.759], [8.424, 9.98, 10.361], [7.034, 2.249, 11.038], [5.689, 2.326, 11.948], [6.628, 7.547, 6.496], [4.27, 5.974, 9.612], [2.648, 0.262, 11.823], [4.045, 2.249, 9.911], [7.354, 7.605, 12.212], [4.367, 3.67, 6.213], [4.527, 8.35, 11.681], [9.95, 9.958, 10.915], [9.836, 5.532, 11.617], [8.378, 4.97, 11.185], [0.636, 7.829, 11.967], [2.022, 5.938, 6.046], [6.277, 7.185, 8.063], [7.871, 8.553, 11.011], [3.202, 4.806, 6.079], [3.911, 0.792, 6.749], [8.727, 9.536, 7.26], [6.55, 2.576, 9.506], [3.847, 7.892, 7.814], [0.125, 9.371, 12.309], [3.892, 2.138, 5.791], [4.679, 3.568, 7.803], [0.535, 7.675, 8.149], [0.061, 2.708, 6.339], [8.038, 3.432, 11.538], [7.195, 4.681, 5.841], [7.486, 8.92, 6.429], [1.434, 8.998, 8.392], [0.747, 5.16, 5.329], [9.756, 9.346, 13.616], [3.81, 9.864, 5.968], [10.497, 7.077, 9.548], [7.658, 0.754, 11.022], [3.11, 1.751, 12.236], [3.887, 4.276, 11.626], [7.202, 4.192, 7.379], [10.064, 4.243, 5.99], [7.291, 6.062, 11.753], [3.436, 5.689, 10.999], [5.148, 2.332, 8.731], [7.341, 6.294, 5.78], [0.371, 0.977, 8.595], [4.18, 2.687, 11.472], [2.292, 0.097, 10.264], [2.702, 7.331, 5.456], [9.688, 4.899, 7.442], [8.979, 2.593, 8.415], [5.714, 4.137, 5.363], [1.835, 5.708, 10.826], [3.766, 6.96, 11.973], [8.272, 5.034, 9.59], [9.943, 1.676, 7.464], [1.388, 10.305, 12.674], [5.21, 1.019, 7.745], [3.842, 9.701, 12.14], [9.824, 1.662, 24.799], [0.905, 1.605, 18.44], [10.303, 2.866, 20.782], [1.074, 4.056, 22.783], [2.827, 5.473, 23.264], [1.074, 2.81, 24.37], [8.08, 8.055, 24.374], [8.092, 6.43, 20.622], [6.326, 5.474, 23.263], [8.258, 3.025, 20.554], [3.12, 10.723, 16.812], [8.211, 9.97, 20.543], [9.187, 8.131, 20.669], [1.049, 1.288, 20.382], [7.82, 7.681, 13.762], [8.086, 9.304, 22.791], [6.338, 5.654, 21.208], [1.076, 6.583, 22.983], [9.827, 10.719, 23.277], [1.078, 9.305, 22.79], [1.062, 4.569, 20.54], [4.688, 6.695, 18.403], [9.83, 9.351, 24.753], [2.826, 9.353, 24.747], [8.076, 2.808, 24.369], [2.824, 4.106, 24.739], [8.765, 1.444, 15.989], [4.646, 9.688, 20.544], [9.825, 4.104, 24.744], [4.575, 1.335, 22.98], [9.924, 10.745, 21.277], [8.143, 6.868, 18.692], [6.376, 10.486, 21.21], [0.826, 6.977, 19.665], [4.496, 2.957, 20.778], [1.926, 3.26, 17.35], [4.577, 6.587, 22.976], [6.08, 8.022, 20.235], [6.323, 4.104, 24.734], [2.823, 5.485, 21.174], [2.824, 10.721, 23.273], [9.964, 7.992, 18.481], [2.83, 6.91, 24.792], [8.119, 4.432, 19.177], [8.078, 1.331, 22.984], [9.716, 5.4, 21.186], [10.3, 9.234, 16.874], [0.984, 4.376, 18.62], [2.825, 1.665, 24.795], [3.347, 8.06, 20.585], [1.073, 1.333, 22.986], [4.573, 4.061, 22.78], [6.325, 10.722, 23.272], [4.669, 4.423, 19.53], [6.327, 6.911, 24.791], [4.952, 8.555, 15.312], [8.081, 4.056, 22.782], [8.078, 6.584, 22.98], [8.265, 5.27, 17.283], [4.577, 6.388, 20.324], [4.574, 2.811, 24.364], [4.579, 8.057, 24.37], [9.826, 6.909, 24.796], [9.827, 5.471, 23.268], [4.933, 2.659, 14.875], [1.077, 8.056, 24.375], [0.668, 9.611, 19.386], [6.328, 9.353, 24.744], [2.616, 10.473, 21.152], [4.577, 9.309, 22.788], [6.323, 1.664, 24.793], [1.402, 8.499, 20.801], [6.447, 10.711, 14.332], [2.969, 4.668, 16.58], [7.59, 2.785, 14.207], [4.849, 4.811, 17.381], [2.384, 2.822, 20.636], [6.342, 8.0, 17.979], [3.842, 2.562, 17.77], [8.327, 9.43, 18.599], [9.164, 4.408, 15.568], [9.646, 2.767, 14.994], [9.724, 6.656, 16.852], [5.879, 8.278, 12.618], [4.445, 1.142, 19.735], [4.874, 9.586, 18.508], [6.474, 2.269, 15.454], [8.41, 1.341, 19.504], [6.395, 2.7, 21.074], [6.745, 3.524, 16.745], [6.442, 8.998, 14.628], [5.984, 0.889, 16.831], [4.406, 0.795, 17.745], [9.619, 11.066, 17.736], [10.074, 2.585, 13.372], [7.534, 8.778, 16.038], [9.528, 8.145, 15.317], [6.632, 6.133, 16.745]]}, "run_times": ["melt and quench of 2 cells with the learned potential PET-MAD, 64 runs (170 atoms): 2,215 to 4,688 s each on 4 vCPUs (AMD EPYC, Intel Xeon).", "r²SCAN relaxation in VASP, 128 runs (170 atoms): 1,305 to 7,396 s each on 16 vCPUs (AMD EPYC, Intel Xeon).", "HSE06 single point in VASP, 4 runs (170 atoms): 1,923 to 3,424 s each on 16 vCPUs (AMD EPYC, Intel Xeon)."]}